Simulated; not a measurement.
{"formula": "Pd8AlBi2", "space_group": "C2/m", "property": "orbital make-up of the electronic states", "method": {"name": "r²SCAN, with Löwdin's projections of the states", "program": "our DFT code", "known_error": "In our tests on 61 crystals, our DFT code and VASP agreed within 0.05 eV on a centre and 1 point on a share nine times in ten, but another choice of orbitals often changes a share by 10 to 60% of itself, and typically moves a centre by 0.1 eV, or by 0.3 for an early metal's d and 0.7 for a metal's p."}, "notes": ["Our DFT code projects the states on free atoms' orbitals, made orthogonal by Löwdin's method, and our own script averages over energy, so counts and shares are approximate.", "A shell's centre is the mean energy of the middle 80% of its filled states, over all its element's atoms, and its marks are the means around their 10% and 90% points. Its count includes its share of the bonds, so a formally empty shell has one too.", "Energies are from the Fermi level, and states are counted down to −12 eV, or −17 for Al 3p, Bi 6s and Bi 6p. A shell may have gaps between its marks, so its centre is a mean and needn't be a level. Weight in a distant band can pull a mark far out, and the centre too.", "Densities of states are of both spins, and are converged to about 5%, except beside narrow peaks and in dips. Those at the Fermi level are averaged over about 0.1 eV, so beside a steep edge they take in its tail.", "The rest of the states lies in shells that aren't named, such as most elements' outer s, or in no orbital, as between the atoms. Most metals' empty p shells aren't projected on, so their neighbours' counts and shares take in part of that weight.", "These states are calculated without spin–orbit coupling, which would split Bi 6p."], "values": {"filled_shells": {"Pd 4d": {"electrons_per_atom": 9.4, "centre_eV": -2.71, "lower_mark_eV": -4.6, "upper_mark_eV": -1.0}, "Al 3p": {"electrons_per_atom": 2.0, "centre_eV": -3.65, "lower_mark_eV": -5.5, "upper_mark_eV": -0.8}, "Bi 6s": {"electrons_per_atom": 1.7, "centre_eV": -11.25, "lower_mark_eV": -12.5, "upper_mark_eV": -3.4}, "Bi 6p": {"electrons_per_atom": 3.0, "centre_eV": -3.96, "lower_mark_eV": -5.7, "upper_mark_eV": -0.7}}, "states_at_the_fermi_level_per_eV_per_atom": 0.35, "mean_states_per_eV_per_atom_in_ranges_from_the_fermi_level": {"−1.5 to 0 eV": 1.04, "−0.3 to 0 eV": 0.42, "0 to 0.3 eV": 0.34, "0 to 1.5 eV": 0.32}, "shares_at_the_fermi_level_percent": {"Pd 4d": 53, "Bi 6p": 22, "Al 3p": 7, "Bi 6s": 3, "the rest": 15}, "states_at_the_fermi_level_per_eV_per_atom_of_its_element": {"Pd 4d": 0.25, "Al 3p": 0.27, "Bi 6s": 0.056, "Bi 6p": 0.42}}, "structure": {"cell": {"a": 14.837, "b": 4.22, "c": 6.195, "beta": 106.42}, "sites": [["Pd", "4i", 0.0806, 0, 0.4307], ["Pd", "4i", 0.1628, 0, 0.9261], ["Pd", "4i", 0.3446, 0, 0.7913], ["Pd", "4i", 0.4713, 0, 0.2233], ["Al", "2a", 0, 0, 0], ["Bi", "4i", 0.3043, 0, 0.3326]], "relaxed_in": "r²SCAN", "starting_structure": "a calculated one from the Alexandria database"}, "ground_state": {"method": "r²SCAN", "program": "our DFT code", "energy_above_hull_meV_per_atom": 41, "magnetic_order": "none"}, "notes_on_the_results": {"notes": ["Within 1.5 eV of the Fermi level the density of states, per eV and atom and averaged over about 0.1 eV, is highest (1.67) at −1.20 eV. Within 1.5 eV of the Fermi level it is lowest (0.28) at +0.95 eV."]}, "run_times": {"this_property": ["Our DFT code, r²SCAN single point with density of states (11 atoms, 486 k-points, 2,816-point k-mesh for the density of states): 1.7 min on 16 vCPUs (Intel Xeon)."]}}